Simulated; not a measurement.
{"formula": "C11H21AlO6", "space_group": "P-1", "property": "electric field gradients and quadrupole couplings", "method": {"name": "r²SCAN+rVV10", "program": "dft", "known_error": "In our tests on 74 crystals, 83 quadrupole couplings of various elements lay typically 10% from the measured ones, and within 25% four times in five, though small ones can be far off."}, "notes": ["The gradients are for atoms at rest. Vzz is the tensor's principal value of largest size. A coupling is the size of eQVzz/h, for the isotope's tabulated quadrupole moment Q (Stone, IAEA, INDC(NDS)-0833, 2021). A site's number counts its element's sites in the structure's order.", "Our tests had no ²H. Where water or a CH₃, NH₃ or NH₄ group turns, a measured coupling is an average, and can be far smaller.", "The remaining notes are on the crystal's structure and ground state.", "In a crystal of molecules, the gap in r²SCAN+rVV10 was typically 35 to 45% narrower than by G₀W₀ in our tests."], "caution": "Some of these results are doubtful; see the notes after them.", "structure": {"cell": {"a": 8.023, "b": 8.784, "c": 12.209, "alpha": 70.6, "beta": 71.81, "gamma": 62.86}, "sites": [["Al", "2i", 0.0673, 0.1374, 0.4148], ["H", "2i", 0.038, 0.7916, 0.2706], ["H", "2i", 0.0761, 0.5816, 0.501], ["H", "2i", 0.0941, 0.5229, 0.651], ["H", "2i", 0.0856, 0.5879, 0.9346], ["H", "2i", 0.1641, 0.2273, 0.6218], ["H", "2i", 0.1478, 0.5464, 0.134], ["H", "2i", 0.1907, 0.1056, 0.7681], ["H", "2i", 0.2208, 0.7261, 0.0755], ["H", "2i", 0.2534, 0.6055, 0.5407], ["H", "2i", 0.3049, 0.909, 0.6324], ["H", "2i", 0.2897, 0.522, 0.3139], ["H", "2i", 0.3504, 0.5325, 0.0191], ["H", "2i", 0.4025, 0.1046, 0.2797], ["H", "2i", 0.3963, 0.1059, 0.425], ["H", "2i", 0.4101, 0.3474, 0.695], ["H", "2i", 0.3621, 0.773, 0.264], ["H", "2i", 0.4208, 0.9147, 0.3944], ["H", "2i", 0.4357, 0.0699, 0.8507], ["H", "2i", 0.4643, 0.3363, 0.2566], ["H", "2i", 0.4826, 0.1543, 0.9462], ["H", "2i", 0.4955, 0.6039, 0.6304], ["C", "2i", 0.0846, 0.6936, 0.9631], ["C", "2i", 0.088, 0.8481, 0.767], ["C", "2i", 0.1036, 0.6203, 0.568], ["C", "2i", 0.1142, 0.14, 0.698], ["C", "2i", 0.1209, 0.1902, -0.0058], ["C", "2i", 0.1507, 0.9749, 0.6632], ["C", "2i", 0.2091, 0.6208, 0.0541], ["C", "2i", 0.3481, 0.0583, 0.373], ["C", "2i", 0.4127, 0.1895, 0.8727], ["C", "2i", 0.4431, 0.4459, 0.2896], ["C", "2i", 0.4867, 0.3048, 0.7674], ["O", "2i", 0.0249, 0.2053, 0.24], ["O", "2i", 0.0493, 0.0085, 0.5772], ["O", "2i", 0.1611, 0.8012, 0.8612], ["O", "2i", 0.194, 0.0339, 0.0325], ["O", "2i", 0.2095, 0.2853, 0.91], ["O", "2i", 0.4668, 0.4517, 0.8017]], "relaxed_in": "r²SCAN+rVV10", "starting_structure": "a measured one from the Crystallography Open Database"}, "values": {"sites": {"Al": {"Vzz_1e21_V_per_m2": -5.78, "asymmetry": 0.81, "Vzz_axis": "at 88° to its shortest bond (to O)", "isotope": "27Al", "quadrupole_coupling_size_MHz": 20.5, "highest_NQR_line_MHz": 5.59}, "H1": {"Vzz_1e21_V_per_m2": 2.83, "asymmetry": 0.04, "isotope": "2H", "quadrupole_coupling_size_MHz": 0.195, "highest_NQR_line_MHz": 0.148}, "H2": {"Vzz_1e21_V_per_m2": 2.92, "asymmetry": 0.06, "isotope": "2H", "quadrupole_coupling_size_MHz": 0.201, "highest_NQR_line_MHz": 0.154}, "H3": {"Vzz_1e21_V_per_m2": 2.89, "asymmetry": 0.06, "isotope": "2H", "quadrupole_coupling_size_MHz": 0.2, "highest_NQR_line_MHz": 0.153}, "H4": {"Vzz_1e21_V_per_m2": 2.6, "asymmetry": 0.08, "isotope": "2H", "quadrupole_coupling_size_MHz": 0.179, "highest_NQR_line_MHz": 0.138}, "H5": {"Vzz_1e21_V_per_m2": 2.79, "asymmetry": 0.03, "isotope": "2H", "quadrupole_coupling_size_MHz": 0.193, "highest_NQR_line_MHz": 0.146}, "H6": {"Vzz_1e21_V_per_m2": 2.79, "asymmetry": 0.04, "isotope": "2H", "quadrupole_coupling_size_MHz": 0.193, "highest_NQR_line_MHz": 0.146}, "H7": {"Vzz_1e21_V_per_m2": 2.85, "asymmetry": 0.03, "isotope": "2H", "quadrupole_coupling_size_MHz": 0.197, "highest_NQR_line_MHz": 0.149}, "H8": {"Vzz_1e21_V_per_m2": 2.75, "asymmetry": 0.03, "isotope": "2H", "quadrupole_coupling_size_MHz": 0.19, "highest_NQR_line_MHz": 0.144}, "H9": {"Vzz_1e21_V_per_m2": 2.88, "asymmetry": 0.06, "isotope": "2H", "quadrupole_coupling_size_MHz": 0.199, "highest_NQR_line_MHz": 0.152}, "H10": {"Vzz_1e21_V_per_m2": 2.57, "asymmetry": 0.05, "isotope": "2H", "quadrupole_coupling_size_MHz": 0.177, "highest_NQR_line_MHz": 0.135}, "H11": {"Vzz_1e21_V_per_m2": 2.67, "asymmetry": 0.09, "isotope": "2H", "quadrupole_coupling_size_MHz": 0.184, "highest_NQR_line_MHz": 0.142}, "H12": {"Vzz_1e21_V_per_m2": 2.82, "asymmetry": 0.02, "isotope": "2H", "quadrupole_coupling_size_MHz": 0.195, "highest_NQR_line_MHz": 0.147}, "H13": {"Vzz_1e21_V_per_m2": 2.93, "asymmetry": 0.08, "isotope": "2H", "quadrupole_coupling_size_MHz": 0.202, "highest_NQR_line_MHz": 0.156}, "H14": {"Vzz_1e21_V_per_m2": 2.87, "asymmetry": 0.06, "isotope": "2H", "quadrupole_coupling_size_MHz": 0.198, "highest_NQR_line_MHz": 0.152}, "H15": {"Vzz_1e21_V_per_m2": 2.57, "asymmetry": 0.07, "isotope": "2H", "quadrupole_coupling_size_MHz": 0.177, "highest_NQR_line_MHz": 0.136}, "H16": {"Vzz_1e21_V_per_m2": 2.57, "asymmetry": 0.08, "isotope": "2H", "quadrupole_coupling_size_MHz": 0.178, "highest_NQR_line_MHz": 0.137}, "H17": {"Vzz_1e21_V_per_m2": 2.89, "asymmetry": 0.07, "isotope": "2H", "quadrupole_coupling_size_MHz": 0.199, "highest_NQR_line_MHz": 0.153}, "H18": {"Vzz_1e21_V_per_m2": 2.71, "asymmetry": 0.08, "isotope": "2H", "quadrupole_coupling_size_MHz": 0.187, "highest_NQR_line_MHz": 0.144}, "H19": {"Vzz_1e21_V_per_m2": 2.79, "asymmetry": 0.07, "isotope": "2H", "quadrupole_coupling_size_MHz": 0.193, "highest_NQR_line_MHz": 0.148}, "H20": {"Vzz_1e21_V_per_m2": 2.67, "asymmetry": 0.08, "isotope": "2H", "quadrupole_coupling_size_MHz": 0.184, "highest_NQR_line_MHz": 0.142}, "H21": {"Vzz_1e21_V_per_m2": 2.64, "asymmetry": 0.08, "isotope": "2H", "quadrupole_coupling_size_MHz": 0.183, "highest_NQR_line_MHz": 0.141}, "C1": {"Vzz_1e21_V_per_m2": 4.77, "asymmetry": 0.31}, "C2": {"Vzz_1e21_V_per_m2": 3.93, "asymmetry": 0.94}, "C3": {"Vzz_1e21_V_per_m2": -2.28, "asymmetry": 0.16}, "C4": {"Vzz_1e21_V_per_m2": 1.05, "asymmetry": 0.18}, "C5": {"Vzz_1e21_V_per_m2": 3.47, "asymmetry": 0.99}, "C6": {"Vzz_1e21_V_per_m2": 3.15, "asymmetry": 0.41}, "C7": {"Vzz_1e21_V_per_m2": 1.39, "asymmetry": 0.2}, "C8": {"Vzz_1e21_V_per_m2": -2.39, "asymmetry": 0.04}, "C9": {"Vzz_1e21_V_per_m2": 5.12, "asymmetry": 0.09}, "C10": {"Vzz_1e21_V_per_m2": 3.85, "asymmetry": 0.14}, "C11": {"Vzz_1e21_V_per_m2": 3.5, "asymmetry": 0.17}, "O1": {"Vzz_1e21_V_per_m2": -12.5, "asymmetry": 0.29, "isotope": "17O", "quadrupole_coupling_size_MHz": 7.75, "highest_NQR_line_MHz": 2.29}, "O2": {"Vzz_1e21_V_per_m2": 15.8, "asymmetry": 0.44, "isotope": "17O", "quadrupole_coupling_size_MHz": 9.77, "highest_NQR_line_MHz": 2.83}, "O3": {"Vzz_1e21_V_per_m2": 15.2, "asymmetry": 0.41, "isotope": "17O", "quadrupole_coupling_size_MHz": 9.42, "highest_NQR_line_MHz": 2.74}, "O4": {"Vzz_1e21_V_per_m2": -14.8, "asymmetry": 0.04, "isotope": "17O", "quadrupole_coupling_size_MHz": 9.14, "highest_NQR_line_MHz": 2.74}, "O5": {"Vzz_1e21_V_per_m2": 15.1, "asymmetry": 0.42, "isotope": "17O", "quadrupole_coupling_size_MHz": 9.34, "highest_NQR_line_MHz": 2.72}, "O6": {"Vzz_1e21_V_per_m2": -19.1, "asymmetry": 0.88, "isotope": "17O", "quadrupole_coupling_size_MHz": 11.8, "highest_NQR_line_MHz": 3.19}}}, "ground_state": {"method": "r²SCAN+rVV10", "program": "dft", "energy_above_hull_meV_per_atom": 240, "magnetic_order": "none"}, "notes_on_the_results": {"notes": ["By Löwdin's projections, Al's p orbital along the axis of Vzz holds 0.52 electrons, and the two across it 0.34 each on average. These counts move charge from anions to cations, so they compare only between sites with like neighbours, and to about 0.03 electron. In our tests an imbalance of under 0.2 electron followed the gradient poorly.", "Where the asymmetry is near 1, Vzz's sign and axis say little.", "The remaining notes are on the crystal's structure and ground state.", "Its volume ends 6% smaller than in the measured structure from which it began. The calculation leaves out thermal and zero-point expansion."]}, "run_times": {"this_property": ["r²SCAN+rVV10 single point with electric field gradients (78 atoms, 75 k-points): 28 s on 16 vCPUs (AMD EPYC).", "r²SCAN+rVV10 single point (78 atoms, 75 k-points): 68 s on 16 vCPUs (Intel Xeon).", "Together these used 26 vCPU-minutes."]}}